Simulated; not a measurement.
{"formula": "TlCeZnTe3", "space_group": "Cmcm", "property": "altermagnetism and spin splitting", "method": {"name": "r²SCAN+rVV10", "program": "dft", "known_error": "Its classing of a given order agreed with a second analysis for all 137 antiferromagnets in our tests, so it is as sure as the calculated order and structure."}, "notes": ["The values leave out spin–orbit coupling.", "The remaining notes are on the crystal's structure and ground state.", "r²SCAN leaves the 4f electron of trivalent Ce at the Fermi level, which can make an insulator a metal. A partly filled 4f shell has several states in r²SCAN, and a calculation can end in one that is up to 0.1 eV per atom above the lowest.", "r²SCAN+rVV10 can choose the wrong magnetic order, or give one to a crystal that really has none."], "caution": "The crystal's structure or ground state is in some doubt; see the notes after the results.", "structure": {"cell": {"a": 4.439, "b": 15.084, "c": 11.913}, "sites": [["Tl", "4c", 0, 0.2462, 0.25], ["Ce", "4a", 0, 0, 0], ["Zn", "4c", 0, 0.5364, 0.25], ["Te", "4c", 0, 0.9276, 0.25], ["Te", "8f", 0, 0.3601, 0.5703]], "relaxed_in": "r²SCAN+rVV10", "starting_structure": "a calculated one from the Open Quantum Materials Database"}, "values": {"is_altermagnet": false, "largest_spin_moment_within_a_sphere_μB": 1.05, "best_other_order_less_best_altermagnet_meV_per_magnetic_atom": -1.3}, "ground_state": {"method": "r²SCAN+rVV10", "program": "dft", "energy_above_hull_meV_per_atom": 25, "magnetic_order": "antiferromagnetic"}, "notes_on_the_results": {"notes": ["In the calculated order, spins are opposed in all of the Ce–Ce pairs at 4.44 Å and in all at 5.96 Å. The real crystal's pattern can be another.", "It isn't an altermagnet, since a translation takes one spin's atoms to the other's, which makes the two spins' bands the same at every k-point. Of the orders that were searched, the best altermagnet lies 1.3 meV per Ce higher. That compares the best order of each sort on the structure and k-points of the search's rougher runs, and so leaves out what each gains by relaxing.", "The remaining notes are on the crystal's structure and ground state.", "Beside the open 4f shell of trivalent Ce, the gap in r²SCAN+rVV10 usually opens at the 4f levels, and one of this size was typically a third of HSE06's in our tests."]}}